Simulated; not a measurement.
{"material": "amorphous Si₆₀H₂₇C₁₃ at 1.908 g/cm³", "nominal_atomic_percent": {"C": 13.0, "H": 27.0, "Si": 60.0}, "how_its_cells_were_made": "Learned potentials (NEPs) cooled 6 melts of about 123 atoms (starting temperature 2700 to 3200 K) at 5.9 to 110 K/ps, at the stated density. Of several coolings of each, the amorphous one of lowest energy was annealed by the learned potential PET-MAD. The amorphous ones were 6 from NEP89. VASP, in r²SCAN+rVV10 without spin, then relaxed each glass's atoms at 0 K. Springs hindered gas molecules from forming while it was hot. The density is an input. So fast a quench leaves far more dangling bonds than a real film has, and the composition may really crystallise or unmix.", "caution": "Some of these results are doubtful; see the notes after them.", "remarks": ["Some of these results are doubtful; see the notes after them."], "cell": "Number 5 of 6. One cell's values scatter about the glass's.", "atoms_in_the_cell": {"C": 16, "H": 32, "Si": 72}, "structure": {"method": "A learned potential's quench, last relaxed in r²SCAN+rVV10 by our DFT code.", "cubic_cell_side_angstrom": 12.504, "positions_angstrom": {"C": [[9.47, 9.53, 8.05], [12.43, 11.47, 7.27], [12.25, 8.91, 8.84], [0.89, 9.02, 5.81], [3.05, 11.21, 10.03], [3.7, 9.46, 6.93], [1.99, 12.32, 9.81], [7.61, 8.65, 10.53], [10.26, 9.75, 6.73], [0.2, 9.53, 11.24], [0.06, 9.85, 9.77], [1.29, 10.27, 4.95], [7.72, 9.99, 1.26], [7.0, 5.48, 9.97], [2.27, 11.69, 1.57], [8.99, 9.06, 11.12]], "H": [[4.54, 9.06, 7.5], [9.79, 8.44, 10.69], [2.27, 10.16, 4.48], [6.88, 9.42, 10.78], [1.28, 11.27, 1.77], [8.19, 10.91, 1.63], [7.64, 8.62, 9.44], [9.89, 10.09, 8.88], [4.79, 8.98, 12.42], [6.45, 12.07, 11.18], [7.43, 4.13, 1.95], [7.05, 10.3, 0.44], [3.79, 11.19, 9.23], [8.43, 9.86, 7.94], [3.59, 11.39, 10.96], [11.07, 9.99, 2.64], [6.23, 9.83, 5.66], [4.09, 9.87, 6.0], [1.47, 8.73, 2.33], [0.59, 10.36, 4.11], [2.19, 12.41, 0.75], [1.68, 0.19, 10.8], [2.96, 10.89, 1.3], [3.26, 10.28, 7.5], [9.22, 10.1, 10.85], [11.74, 9.73, 11.74], [2.64, 12.21, 2.46], [0.89, 10.23, 11.73], [5.21, 9.55, 2.39], [9.47, 8.47, 8.34], [0.41, 8.27, 5.16], [2.62, 10.21, 10.09]], "Si": [[5.47, 3.42, 5.52], [3.29, 6.28, 5.43], [1.3, 3.18, 9.45], [8.2, 2.43, 11.68], [6.89, 5.59, 8.03], [2.36, 2.56, 5.08], [6.95, 1.56, 7.92], [3.32, 4.74, 10.73], [6.86, 7.0, 11.16], [11.64, 2.48, 6.03], [2.78, 1.36, 8.96], [3.29, 5.5, 3.18], [11.82, 4.77, 5.78], [8.02, 3.61, 7.34], [2.6, 4.74, 8.14], [2.72, 7.03, 10.87], [4.71, 7.53, 12.05], [5.53, 1.66, 2.57], [0.26, 11.68, 9.13], [10.53, 5.98, 7.36], [8.14, 6.68, 0.62], [5.44, 1.09, 6.15], [2.4, 8.15, 6.61], [7.76, 3.73, 5.01], [5.58, 4.28, 10.41], [8.35, 6.87, 6.52], [12.13, 9.59, 7.1], [9.94, 4.06, 8.6], [5.15, 4.16, 0.21], [9.11, 0.39, 8.2], [7.24, 10.23, 4.64], [11.8, 2.59, 8.35], [6.29, 1.06, 11.22], [12.4, 3.71, 11.4], [7.46, 2.71, 1.46], [4.81, 1.77, 0.39], [9.86, 5.23, 12.48], [8.59, 4.44, 10.54], [9.0, 8.83, 0.49], [11.51, 5.48, 3.61], [0.73, 7.77, 11.85], [4.09, 3.26, 3.67], [10.61, 1.91, 11.67], [0.47, 1.4, 4.45], [10.83, 8.66, 1.98], [5.19, 2.07, 9.46], [8.4, 1.57, 4.31], [12.24, 2.11, 2.2], [12.02, 7.02, 8.97], [9.19, 8.88, 5.47], [10.56, 11.62, 6.76], [8.11, 5.96, 4.31], [1.67, 4.63, 6.0], [10.04, 7.34, 3.8], [1.03, 3.65, 1.0], [9.46, 1.87, 2.29], [4.82, 6.12, 1.5], [6.65, 9.22, 2.62], [1.9, 6.91, 8.6], [9.78, 1.14, 6.06], [10.94, 0.49, 1.05], [4.71, 5.09, 7.01], [1.12, 11.97, 5.87], [6.81, 6.83, 2.54], [6.53, 0.14, 4.27], [10.59, 3.94, 2.08], [11.74, 6.04, 11.17], [11.0, 0.79, 9.62], [0.54, 7.8, 1.62], [1.04, 5.61, 2.38], [2.98, 3.12, 12.34], [3.04, 0.89, 6.63]]}}, "density": {"method": "It's an input.", "g_per_cm3": 1.91}, "pressure": {"method": "The static pressure at that density, in r²SCAN+rVV10 by our DFT code.", "known_error": "It was within 1.5 GPa of VASP's in 19 films. It depends on the quench, and isn't a prediction of a deposited film's stress.", "gpa": -1.7}, "thermal_conductivity": {"method": "Calculated by the harmonic theory of Allen and Feldman, in r²SCAN+rVV10 without spin, by our plane-wave PAW DFT code. That relaxed the cell's atoms again at its volume, to 0.003 eV/Å, and found its force constants by perturbation theory, at 500 eV and the k-point (¼, ¼, ¼). They were interpolated to 4×4×4 wavevectors. The long-ranged forces of the Born charges are left out in this cell, and the levels there are smeared by 0.05 eV. A mode's diffusivity sums its couplings to the others by the heat flux, and we gave that sum's delta function a Gaussian's standard deviation of 1.1 meV, which is four spacings of the lower half of the modes. The modes have Bose–Einstein statistics, and the structure is frozen at every temperature. Anharmonicity, the long free paths of sound waves, any electrons' heat and a film's interfaces are left out.", "known_error": "It failed its check, and can read far too low. For 17 films of silicon nitride, silicon and carbon at room temperature, it gave a median 0.7 of the measured value, and 0.4 to 1.0 for eight in ten. It told them apart no better than one constant does. Hydrogenated silicon came out at a third of the measured value, and a bulk diamond-like carbon at under a tenth. Three carbon films read 0.8 to 1.5 at room temperature, and 0.4 to 0.9 at 100 K.", "cautions": ["Some of these results are doubtful; see the notes after them."], "at_300_k_w_per_m_k": 0.508, "along_x_y_and_z_at_300_k_w_per_m_k": [0.586, 0.417, 0.521], "by_temperature_w_per_m_k": {"100 K": 0.31, "150 K": 0.403, "200 K": 0.456, "250 K": 0.488, "300 K": 0.508, "400 K": 0.53, "500 K": 0.541, "600 K": 0.548}, "notes_on_the_results": {"cautions": ["In this cell, halving or doubling the Gaussian changes the value at 100 K by 13%.", "Its response to a field was very uneven, or off by over 10% by the program's estimate, so it was run again without the field."]}}, "notes_on_the_results": {"caution": ["Some or all of this glass's cells have partly unmixed, into domains about as wide as a cell. So the values can depend on the cell's size, and needn't be a uniform glass's."], "remarks": ["The cells together hold free molecules, which a real film might lose: 7 CH4."]}, "run_times": ["r²SCAN+rVV10 relaxation, perturbation theory with a field and Allen–Feldman sums in our DFT code (120 atoms): 1,775 s on 16 vCPUs (AMD EPYC).", "r²SCAN+rVV10 relaxation, perturbation theory and Allen–Feldman sums in our DFT code (120 atoms): 1,425 s on 16 vCPUs (AMD EPYC)."]}